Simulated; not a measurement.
{"formula": "Cs2Ag2PaTe4", "space_group": "C2/m", "property": "lattice thermal conductivity", "of": {"temperature_K": 300}, "method": {"name": "the phonons' Boltzmann equation with three-phonon, four-phonon and isotope scattering but none by spins, and wave-like tunnelling between branches, on forces from r²SCAN+rVV10", "program": "The DFT code, phono3py 4.13 and FourPhonon 1.3, with our own scripts for the force constants", "known_error": "In our test of r²SCAN near 300 K on 7 crystals with such strongly damped phonons, it was typically a factor of 1.4 from the measured value, and mostly too low. None of those was a metal or a magnet, or held hydrogen."}, "notes": ["The crystal is taken as perfectly ordered, and any mixing of its elements on one kind of site, as in a solid solution, would usually lower the conductivity, and greatly if their masses differ widely.", "The conductivity is a mean over directions, for the perfect lattice as it is at 0 K, whether or not that survives to this temperature.", "The force constants were fitted to the forces in 78 randomly displaced supercells, with Born charges found by perturbation theory with PBEsol+U, on the crystal as relaxed in that, with a U of 4 eV on Pa.", "The strongest bonds set the cubic forces' share, which says little of a loosely held atom.", "The carriers' medians are weighted by the heat that each mode carries, and that of the free path needn't be the product of the other two. These medians follow whichever modes still carry the heat, so more scattering can raise them.", "Branches are counted from the lowest at each wavevector.", "The phonons' mesh has 1,050 wavevectors, and a listed mode's share of the heat is that of all its equivalent wavevectors together. The modes nearest Γ also stand for the longer waves that the mesh misses, so their shares, and those of the lowest frequencies, depend on the mesh. The four-phonon rates are sampled at random, so the lifetime and share of a mode that is scattered mostly that way can be far off.", "Tunnelling between branches is in the conductivity, and is left out of the shares of the heat and of the medians.", "An element's sites are numbered in the order in which the structure lists them.", "The heat capacity and the diffusivity too are the vibrations' alone.", "Pa is taken as one isotope, and the defects that radioactive decay leaves in a real crystal, which lower its conductivity, are left out.", "Wavevectors q are in the reciprocal axes of the conventional cell.", "The vibrations are calculated without spin–orbit coupling, which can shift them with such heavy atoms.", "The remaining notes are on the crystal's structure and ground state.", "Few compounds of Pa have been made, so a missing competing phase is likelier than usual.", "A partly filled 5f shell has several states in r²SCAN, and a calculation can end in one that is up to 0.1 eV per atom above the lowest, with another gap and another ranking of the magnetic orders.", "With moments on an open 5f shell, the gap in r²SCAN+rVV10 was typically one to two thirds of HSE06's in our tests, both without spin–orbit coupling, which may narrow them.", "With spin–orbit coupling a gap in r²SCAN+rVV10 is usually too narrow, so it needn't be nearer the real one than the gap without.", "r²SCAN+rVV10 can choose the wrong magnetic order, or give one to a crystal that really has none."], "caution": "Some of these results are doubtful; see the notes after them.", "values": {"conductivity_W_per_m_K": 0.55, "conductivity_by_axis_W_per_m_K": {"a": 0.61, "b": 0.61, "c": 0.44}, "principal_conductivities_W_per_m_K": [0.43, 0.61, 0.61], "isotopically_pure_conductivity_W_per_m_K": 0.55, "conductivity_in_100_nm_grains_W_per_m_K": 0.45, "conductivity_by_axis_within_one_100_nm_grain_W_per_m_K": {"a": 0.48, "b": 0.53, "c": 0.34}, "frequency_below_which_heat_is_carried_in_100_nm_grains_cm-1": {"50%": 26, "90%": 72}, "percent_of_heat_by_the_lowest_three_branches_in_100_nm_grains": 72, "lattice_thermal_diffusivity_mm2_per_s": 0.48, "isochoric_heat_capacity_MJ_per_m3_K": 1.15, "heat_carriers": {"median_free_path_nm": 16, "median_speed_km_per_s": 1.4, "median_lifetime_ps": 11, "percent_of_heat_capacity_that_carries_half_the_heat": 0.75}, "frequency_below_which_heat_is_carried_cm-1": {"50%": 22, "90%": 62}, "percent_of_heat_by_frequency_cm-1": {"0 to 20": 44, "20 to 40": 36, "40 to 60": 10, "60 to 80": 4, "80 to 100": 0, "100 to 120": 1, "120 to 140": 3, "over 140": 2}, "percent_of_heat_by_branch": {"1": 22, "2": 31, "3": 25, "4": 1, "5": 2, "6": 2, "7 to 27": 16}, "modes_that_carry_the_most_heat": [{"branch": 3, "at": "q = (1/5, 0, 0)", "equivalent_wavevectors": 2, "frequency_cm-1": 13, "speed_km_per_s": 2.9, "lifetime_ps": 60, "percent_of_heat": 4.0}, {"branch": 3, "at": "q = (0, 0, 1/7)", "equivalent_wavevectors": 2, "frequency_cm-1": 14, "speed_km_per_s": 2.5, "lifetime_ps": 49, "percent_of_heat": 3.3}, {"branch": 2, "at": "q = (1/5, 1/15, 0)", "equivalent_wavevectors": 4, "frequency_cm-1": 11, "speed_km_per_s": 1.7, "lifetime_ps": 68, "percent_of_heat": 3.1}, {"branch": 3, "at": "q = (1/5, 0, −1/7)", "equivalent_wavevectors": 2, "frequency_cm-1": 16, "speed_km_per_s": 2.7, "lifetime_ps": 26, "percent_of_heat": 1.9}, {"branch": 3, "at": "q = (0, 1/15, 0)", "equivalent_wavevectors": 2, "frequency_cm-1": 14, "speed_km_per_s": 2.8, "lifetime_ps": 25, "percent_of_heat": 1.9}, {"branch": 2, "at": "q = (1/5, 0, −1/7)", "equivalent_wavevectors": 2, "frequency_cm-1": 9, "speed_km_per_s": 1.4, "lifetime_ps": 87, "percent_of_heat": 1.9}, {"branch": 2, "at": "q = (1/5, 0, 0)", "equivalent_wavevectors": 2, "frequency_cm-1": 7, "speed_km_per_s": 1.6, "lifetime_ps": 80, "percent_of_heat": 1.7}, {"branch": 3, "at": "q = (1/5, 1/15, 0)", "equivalent_wavevectors": 4, "frequency_cm-1": 18, "speed_km_per_s": 2.7, "lifetime_ps": 13, "percent_of_heat": 1.5}], "heat_capacity_weighted_anharmonic_linewidth_percent_of_frequency": 5.5, "that_linewidth_without_four_phonon_scattering_percent": 3.2, "cubic_forces_at_classical_thermal_displacements_percent_of_harmonic": 25, "four_phonon_percent_of_heat_carrying_phonons_scattering": 23, "tunnelling_percent_of_conductivity": 16}, "structure": {"cell": {"a": 16.547, "b": 4.557, "c": 8.921, "beta": 108.77}, "sites": [["Cs", "4i", 0.1352, 0, 0.5688], ["Ag", "4i", 0.3163, 0, 0.0139], ["Pa", "2a", 0, 0, 0], ["Te", "4i", 0.1933, 0, 0.1827], ["Te", "4i", 0.4849, 0, 0.2297]], "relaxed_in": "r²SCAN+rVV10", "starting_structure": "a calculated one from the Alexandria database"}, "ground_state": {"method": "r²SCAN+rVV10", "program": "dft", "energy_above_hull_meV_per_atom": 0, "magnetic_order": "antiferromagnetic"}, "notes_on_the_results": {"notes": ["The direction of the lowest principal value lies 4° from the normal to a and b.", "The forces are those of the antiferromagnetic state that was calculated, at 0 K. Its spins then have less symmetry than the crystal, so the fit averages the force constants over their domains, and misses the harmonic forces by 0.6%. Heat that the spins carry is left out, and so is their scattering of phonons. That scattering would lower the lattice's part, above all where the spins are disordered. In our test at 300 K, MnF₂, MnO and MnTe, and NiO and Fe₂O₃ with a U, came out at 0.7 to 1.4 times their measured conductivities, but Cr₂O₃ at 3.4 times.", "The conductivity would be 41% higher without four-phonon scattering, and 1% lower in the relaxation-time approximation.", "Our own correction for the longest sound waves, which phono3py's mesh samples poorly, gives 11% of the conductivity.", "The grains' walls are taken to scatter every phonon. The conductivity in grains includes 0.09 W/(m K) of tunnelling, which was calculated again with the walls' scattering added to the modes' widths. The values by axis within one grain include tunnelling.", "Tunnelling isn't calculated again for the mean values without four-phonon scattering and with one isotope of each element, but is held at 0.09 W/(m K).", "By the fitted force constants, the lowest optical mode at Γ is 33 cm⁻¹, moving the atoms mostly along b, with 44% of its kinetic energy on Ag, 37% on Te (37% on Te1) and 18% on Cs; and the lowest mode of the waves that double the cell, at q = (0, 0, 1/2), is 18 cm⁻¹, moving the atoms mostly along b, with 42% of its kinetic energy on Te (27% on Te1 and 15% on Te2), 27% on Ag, 17% on Pa and 14% on Cs. Under 40 cm⁻¹ the fit can be off by tens of cm⁻¹, and can hide a weak instability. A mode can be low because its atoms are heavy, so these shares needn't show which atom is held most loosely.", "At 300 K its phonons are strongly damped. Heat then also shifts their frequencies, which is left out, and can change the value by a third or more.", "The fitted force constants give no imaginary phonon.", "Its stability wasn't tested further by a spectrum from frozen waves.", "The remaining notes are on the crystal's structure and ground state.", "The ground state's moments on protactinium are the spins alone, without the orbital moments that spin–orbit coupling brings. The real moments on protactinium, and their order, may be quite different, or they may vanish.", "The ground state's band edges weren't searched for again with spin–orbit coupling, so its gap with that may be too wide."]}, "run_times": {"this_property": ["Drawing of randomly displaced supercells: 2 s on 4 vCPUs (AMD EPYC).", "r²SCAN+rVV10 single point, 82 runs (spin-polarised): from 55 s (72 atoms, 2 k-points) to 23 min (90 atoms, 12 k-points) on 16 vCPUs, summing to 6.1 h.", "PBEsol+U single point, 3 runs (18 atoms, spin-polarised): from 18 s to 5.2 min (both of those: 3×3×3 k-mesh) on 16 vCPUs, summing to 7.7 min.", "PBEsol+U single point, 2 runs (18 atoms, 8 k-points, spin-polarised, light settings): 18 to 21 s each on 4 vCPUs (Intel Xeon).", "PBEsol+U search for the lowest filling of the orbitals, 2 runs (18 atoms, spin-polarised, light settings): 18 s (8 k-points) and 4.8 min (4 k-points) on 4 vCPUs (Intel Xeon).", "PBEsol+U relaxation (18 atoms, 36 k-points, spin-polarised, 9 steps): 1.9 min on 16 vCPUs (AMD EPYC).", "PBEsol+U single point with band energies, 2 runs (18 atoms, 64 k-points, spin-polarised): 25 s (bands at 22 k-points) and 4.7 min (bands at 154 k-points) on 16 vCPUs.", "PBEsol+U DFPT permittivity and Born charges with their ground state (18 atoms, 64 k-points, spin-polarised): 75 min on 32 vCPUs (Intel Xeon).", "phono3py and FourPhonon, phonon Boltzmann transport with three-phonon scattering and randomly sampled four-phonon processes, after a fit of force constants to given forces (9 atoms, 1,050 three-phonon q-points): 5.0 min on 16 vCPUs (AMD EPYC).", "Together these used 143 vCPU-hours."]}}